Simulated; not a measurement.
{"material": "amorphous SiO₂/largely crystalline HfO₂ with an oxide layer of 50% Dy and 50% Mg", "family": "dipole layers between amorphous silica and largely crystalline hafnia", "design": {"dopant": "Mg", "codopant": "Dy", "share": 50}, "added_cations_1e14_per_cm2": {"Dy": 3.63, "Mg": 3.63}, "method": "Learned potentials made this structure. NEP89 quenched the two films, and PET-MAD relaxed them, and then, with every mass set to 25 u, melted the middle of the stack at 5000 K, held it at 3200 K for 4.5 ps, cooled it to 1400 K in 9 ps and then to 100 K, and relaxed it. r²SCAN in our DFT code at 500 eV (PAW, Γ point, dipole correction) then relaxed it for up to 12 steps, towards 0.12 eV/Å. Atoms tagged 0 stayed where the potentials put them, and those tagged 2 moved as one body. The undoped stacks' and crystalline oxides' values were calculated beforehand in our DFT code, with the same PAW files. A threshold shift is the vacuum step of a blank, which is the same stack with a layer of HfO₂, less this stack's. The learned potential is poor for open 4f shells, so it melted Y in place of Dy, and only the DFT relaxation tells the two apart. There Dy is trivalent, with its 4f electrons held in the core, so their levels are left out of the gap.", "check_against_measurements": "This method missed its check: for six elements, differences between mean shifts were 0.32 V off, where 0.25 was allowed and predicting no change gives 0.44. That supports a large change's direction, and not its size. The other quantities are unchecked. Measured with Dy alone, in other stacks: about −0.25 V from a 1 nm cap, of which an unknown share reached the interface (Van Elshocht et al., Journal of Vacuum Science and Technology B 27, 209, 2009).", "limits": "There is no silicon channel, gate metal or fixed charge, and the layer was put at the interface by hand. The potentials have no explicit long-range electrostatics. PET-MAD's energies favour large dipoles more than r²SCAN's do, so it probably exaggerates differences between layers. The slab's free faces can set its gap. The melt's height is fixed by an assumed volume for each oxide, which the added thickness mostly repeats.", "note": "This is one small glass. Its step scatters from glass to glass by 0.6 to 1.2 V, depending on the layer, so only the mean of many is a prediction. A state's shares are as our DFT code divides it among the atoms, and another division would give other shares.", "caution": "Some of these results are doubtful; see the notes after them.", "zero_of_the_shifts": "The blank only adds HfO₂ to HfO₂, which should shift nothing, yet its vacuum step lies 0.26 ± 0.05 V from that of the stack with no layer, for an unknown cause. So the zero of these shifts is unsure by about that much, and those from the blank were mostly more negative than the measured ones.", "threshold_shift_of_all_cells_V": {"mean": -0.388, "standard_error": 0.078, "cells": 128, "mean_from_the_stack_with_no_layer": -0.124}, "r2SCAN": {"vacuum_step_hafnia_less_silica_eV": -0.574, "slab_gap_eV": 3.962, "highest_filled_state_shares": {"O": 0.94, "Si": 0.0, "Hf": 0.03, "Dy": 0.01, "Mg": 0.02}, "lowest_empty_state_shares": {"O": 0.63, "Si": 0.21, "Hf": 0.05, "Dy": 0.04, "Mg": 0.06}, "threshold_shift_V": -1.116, "largest_force_left_eV_per_angstrom": 0.082, "dopants": {"Dy": {"effective_coordination_number": 5.12, "oxygen_bond_angstrom": 2.251, "share_of_its_oxygens_on_Si": 0.2, "share_of_its_oxygens_on_Hf": 0.8}, "Mg": {"effective_coordination_number": 4.47, "oxygen_bond_angstrom": 2.042, "share_of_its_oxygens_on_Si": 0.4, "share_of_its_oxygens_on_Hf": 0.6}}, "Si_O_Si_bridges": 45, "oxygens_on_one_Si": 6, "O_O_bonds": 0}, "structure_from_the_learned_potentials": {"cell_angstrom": [10.5, 10.5, 29.0], "elements": "O O O O O O O O O Si O O Si Si O Si Si Si O O O O O O O Si O O O O O Si O O O O O O O O O O Si Si Si O Si O O O Si O O O Si Si O O Si Si Si O Si O Si Si O O Si O Si Si O Hf O O O O O O O Hf Hf O O O Hf Hf O Hf O O O Hf Hf O Hf O O O Hf O O O O O O Hf O O O O Hf O O Hf O Hf Hf O O O O Hf O Hf O O O O O Hf O Hf Hf O Hf Hf O Hf O Hf O O O Dy Dy O O O O O O O O O Dy Mg Mg Mg Dy Mg", "tags": "100100010010101110101101110110001101111000110010000000101110111110110000222121121221112121122211111112121211212221111122122112111222221221222122111111111111111111", "positions_angstrom": [[2.472, 2.55, 10.646], [7.977, 2.748, 7.121], [0.426, 9.484, 7.703], [4.161, 8.643, 10.67], [2.584, 2.646, 5.993], [4.185, 0.449, 6.454], [9.515, 9.741, 5.516], [1.52, 5.744, 10.1], [2.039, 4.202, 8.02], [7.746, 1.691, 8.316], [0.306, 9.676, 12.467], [6.371, 1.012, 7.859], [2.656, 1.199, 9.728], [0.568, 9.525, 6.077], [5.491, 5.093, 13.434], [5.279, 4.965, 9.942], [1.389, 5.821, 11.7], [9.56, 9.828, 8.491], [6.514, 1.686, 12.534], [1.297, 8.131, 5.579], [8.604, 6.13, 10.388], [4.19, 0.715, 9.868], [8.597, 4.931, 5.879], [8.601, 0.471, 11.824], [7.49, 1.993, 9.926], [6.096, 4.773, 14.967], [0.085, 3.268, 6.491], [7.587, 6.335, 12.831], [5.72, 6.212, 10.951], [8.351, 9.051, 7.735], [9.152, 0.88, 8.321], [5.559, 10.349, 7.112], [4.75, 4.431, 15.849], [8.686, 8.322, 12.031], [2.138, 6.81, 7.755], [1.799, 0.071, 10.549], [9.757, 9.4, 10.01], [4.883, 3.744, 10.838], [10.407, 6.352, 12.305], [9.245, 4.48, 8.463], [2.243, 1.184, 8.146], [7.773, 6.522, 7.83], [8.846, 6.739, 11.847], [3.641, 8.154, 12.128], [9.147, 3.828, 6.955], [1.614, 5.299, 5.696], [2.327, 2.865, 12.269], [8.038, 7.598, 5.494], [1.598, 0.23, 5.744], [6.657, 4.666, 9.09], [1.607, 3.85, 6.501], [4.051, 5.562, 9.013], [10.165, 6.702, 6.859], [6.602, 9.758, 5.972], [7.169, 1.024, 11.215], [1.216, 6.734, 6.42], [1.638, 1.438, 12.8], [4.972, 7.632, 12.956], [4.998, 9.805, 9.885], [2.69, 1.112, 6.576], [5.956, 6.382, 12.523], [2.512, 6.945, 12.15], [9.461, 9.641, 11.568], [6.38, 10.183, 10.663], [1.694, 10.438, 12.166], [8.066, 5.465, 9.011], [1.522, 4.318, 12.336], [7.184, 3.626, 14.764], [8.619, 6.443, 6.458], [5.19, 9.317, 8.344], [2.451, 5.576, 8.768], [8.099, 9.102, 6.123], [5.567, 3.967, 21.689], [4.097, 7.467, 23.076], [2.801, 2.22, 23.451], [4.152, 5.718, 19.708], [5.244, 9.217, 23.502], [6.983, 5.728, 19.807], [6.917, 0.315, 17.856], [8.096, 3.968, 21.499], [9.438, 5.719, 19.405], [6.683, 5.717, 21.98], [1.433, 2.22, 21.976], [7.302, 3.835, 17.673], [1.57, 5.693, 19.825], [9.26, 2.173, 15.798], [1.434, 9.219, 21.974], [2.779, 4.321, 15.645], [10.495, 2.217, 23.503], [3.077, 7.385, 19.405], [1.71, 7.403, 17.907], [2.802, 9.222, 23.449], [2.8, 5.723, 23.45], [4.097, 0.467, 23.079], [8.485, 3.858, 19.349], [2.028, 2.262, 19.766], [2.926, 4.13, 19.385], [7.714, 9.582, 15.065], [10.02, 3.931, 17.69], [6.973, 2.22, 19.787], [8.35, 0.332, 19.321], [2.847, 7.469, 21.492], [1.615, 9.238, 19.762], [5.242, 5.716, 23.502], [5.538, 1.673, 15.937], [8.051, 5.72, 23.456], [4.139, 9.19, 19.515], [2.821, 0.381, 19.407], [0.317, 3.97, 21.69], [9.564, 7.579, 17.692], [0.318, 7.469, 21.689], [10.495, 9.219, 23.502], [9.348, 7.468, 23.082], [2.178, 4.722, 17.51], [9.621, 0.16, 17.547], [5.962, 2.178, 17.892], [4.583, 3.528, 18.42], [0.439, 9.155, 17.884], [4.096, 3.966, 23.08], [8.097, 0.469, 21.497], [0.98, 8.683, 15.888], [8.053, 2.221, 23.457], [8.098, 7.468, 21.498], [0.075, 1.95, 17.243], [4.233, 9.402, 16.312], [6.684, 2.219, 21.982], [9.516, 2.069, 19.214], [4.337, 7.343, 17.735], [6.903, 9.195, 19.874], [2.847, 0.469, 21.493], [5.569, 0.469, 21.69], [9.35, 0.467, 23.08], [0.318, 0.469, 21.686], [1.432, 5.72, 21.976], [8.245, 7.527, 19.398], [5.244, 2.218, 23.506], [6.685, 9.218, 21.979], [5.447, 9.233, 17.991], [5.571, 7.468, 21.689], [9.347, 3.968, 23.083], [8.052, 9.221, 23.455], [0.292, 5.831, 17.906], [2.844, 3.969, 21.495], [10.494, 5.719, 23.504], [1.835, 2.534, 16.007], [8.144, 7.725, 15.908], [7.458, 1.163, 14.835], [2.372, 6.171, 15.131], [9.482, 9.173, 19.591], [3.484, 3.071, 13.392], [2.906, 9.491, 12.782], [4.343, 0.863, 18.18], [9.882, 5.877, 15.815], [1.709, 0.397, 17.66], [6.722, 6.036, 15.73], [6.94, 7.746, 17.784], [5.678, 5.616, 18.045], [8.726, 4.12, 16.014], [2.949, 7.835, 16.284], [0.67, 7.03, 14.874], [3.463, 0.854, 16.074], [5.278, 3.19, 12.582]]}, "structure_after_r2SCAN": {"cell_angstrom": [10.5, 10.5, 29.0], "elements": "O O O O O O O O O Si O O Si Si O Si Si Si O O O O O O O Si O O O O O Si O O O O O O O O O O Si Si Si O Si O O O Si O O O Si Si O O Si Si Si O Si O Si Si O O Si O Si Si O Hf O O O O O O O Hf Hf O O O Hf Hf O Hf O O O Hf Hf O Hf O O O Hf O O O O O O Hf O O O O Hf O O Hf O Hf Hf O O O O Hf O Hf O O O O O Hf O Hf Hf O Hf Hf O Hf O Hf O O O Dy Dy O O O O O O O O O Dy Mg Mg Mg Dy Mg", "tags": "100100010010101110101101110110001101111000110010000000101110111110110000222121121221112121122211111112121211212221111122122112111222221221222122111111111111111111", "positions_angstrom": [[2.464, 2.592, 10.584], [7.977, 2.748, 7.121], [0.426, 9.484, 7.703], [4.067, 8.701, 10.574], [2.584, 2.646, 5.993], [4.185, 0.449, 6.454], [9.515, 9.741, 5.516], [1.493, 5.701, 10.085], [2.039, 4.202, 8.02], [7.746, 1.691, 8.316], [0.291, 9.682, 12.412], [6.371, 1.012, 7.859], [2.669, 1.22, 9.708], [0.568, 9.525, 6.077], [5.155, 5.302, 13.185], [5.286, 4.996, 9.937], [1.404, 5.852, 11.681], [9.56, 9.828, 8.491], [6.409, 1.542, 12.437], [1.297, 8.131, 5.579], [8.616, 6.121, 10.376], [4.205, 0.753, 9.865], [8.597, 4.931, 5.879], [8.609, 0.479, 11.723], [7.467, 1.997, 9.908], [5.733, 4.827, 14.658], [0.085, 3.268, 6.491], [7.492, 6.368, 12.77], [5.734, 6.345, 10.802], [8.351, 9.051, 7.735], [9.152, 0.88, 8.321], [5.559, 10.349, 7.112], [4.398, 4.57, 15.549], [8.69, 8.312, 12.034], [2.138, 6.81, 7.755], [1.765, 0.111, 10.489], [9.746, 9.338, 9.989], [4.918, 3.805, 10.879], [10.396, 6.372, 12.278], [9.245, 4.48, 8.463], [2.243, 1.184, 8.146], [7.773, 6.522, 7.83], [8.804, 6.737, 11.83], [3.6, 8.243, 12.047], [9.147, 3.828, 6.955], [1.614, 5.299, 5.696], [2.332, 2.878, 12.195], [8.038, 7.598, 5.494], [1.598, 0.23, 5.744], [6.657, 4.666, 9.09], [1.607, 3.85, 6.501], [4.051, 5.562, 9.013], [10.165, 6.702, 6.859], [6.602, 9.758, 5.972], [7.149, 0.968, 11.152], [1.216, 6.734, 6.42], [1.622, 1.463, 12.74], [4.971, 7.812, 12.828], [4.986, 9.825, 9.86], [2.69, 1.112, 6.576], [5.868, 6.512, 12.384], [2.5, 7.024, 12.014], [9.44, 9.634, 11.538], [6.409, 10.115, 10.574], [1.648, 10.471, 12.097], [8.066, 5.465, 9.011], [1.55, 4.352, 12.354], [6.714, 3.639, 14.23], [8.619, 6.443, 6.458], [5.19, 9.317, 8.344], [2.451, 5.576, 8.768], [8.099, 9.102, 6.123], [5.176, 4.054, 21.102], [3.706, 7.554, 22.489], [2.41, 2.307, 22.864], [3.75, 5.819, 19.162], [4.853, 9.304, 22.915], [6.617, 5.814, 19.254], [6.607, 0.432, 17.158], [7.705, 4.055, 20.912], [9.052, 5.807, 18.849], [6.292, 5.804, 21.393], [1.042, 2.307, 21.39], [6.942, 3.875, 17.124], [1.171, 5.788, 19.247], [8.969, 2.305, 15.273], [1.043, 9.306, 21.387], [2.449, 4.408, 15.116], [10.104, 2.304, 22.916], [2.708, 7.49, 18.834], [1.366, 7.493, 17.328], [2.411, 9.309, 22.862], [2.409, 5.81, 22.863], [3.706, 0.554, 22.492], [8.128, 3.939, 18.788], [1.625, 2.345, 19.158], [2.533, 4.213, 18.828], [7.432, 9.508, 14.534], [9.677, 4.02, 17.178], [6.601, 2.259, 19.215], [7.978, 0.425, 18.727], [2.456, 7.556, 20.905], [1.234, 9.33, 19.171], [4.851, 5.803, 22.915], [5.148, 1.792, 15.433], [7.66, 5.807, 22.869], [3.759, 9.282, 18.942], [2.45, 0.464, 18.819], [-0.074, 4.056, 21.103], [9.238, 7.651, 17.165], [-0.073, 7.556, 21.102], [10.104, 9.306, 22.915], [8.957, 7.555, 22.495], [1.826, 4.81, 16.966], [9.272, 0.267, 16.961], [5.559, 2.275, 17.382], [4.223, 3.602, 17.994], [0.086, 9.256, 17.29], [3.705, 4.053, 22.493], [7.706, 0.556, 20.91], [0.609, 8.772, 15.335], [7.662, 2.307, 22.87], [7.707, 7.554, 20.911], [-0.235, 2.057, 16.723], [3.88, 9.506, 15.746], [6.293, 2.306, 21.395], [9.152, 2.147, 18.67], [4.008, 7.452, 17.187], [6.507, 9.331, 19.267], [2.456, 0.556, 20.906], [5.178, 0.556, 21.103], [8.958, 0.554, 22.493], [-0.073, 0.556, 21.099], [1.041, 5.807, 21.389], [7.886, 7.616, 18.829], [4.852, 2.304, 22.919], [6.294, 9.305, 21.392], [5.092, 9.315, 17.431], [5.18, 7.554, 21.102], [8.956, 4.055, 22.496], [7.662, 9.308, 22.868], [-0.053, 5.912, 17.388], [2.453, 4.056, 20.908], [10.103, 5.806, 22.917], [1.478, 2.655, 15.499], [7.868, 7.691, 15.404], [7.179, 1.049, 14.703], [2.056, 6.266, 14.622], [9.096, 9.275, 19.017], [3.475, 3.042, 13.322], [2.872, 9.563, 12.721], [4.002, 0.927, 17.633], [9.555, 5.937, 15.282], [1.378, 0.477, 17.059], [6.52, 5.974, 15.421], [6.601, 7.847, 17.228], [5.29, 5.695, 17.561], [8.368, 4.207, 15.482], [2.609, 7.938, 15.747], [0.34, 7.102, 14.364], [3.135, 0.97, 15.457], [5.375, 3.159, 12.614]]}, "notes_on_the_results": {"known_limit": "Where our DFT code holds a lanthanide's 4f shell in the core, it uses pslibrary's PAW files with an added f projector. That projector was set by agreement with VASP, so a repeat in VASP isn't wholly independent. "}, "run_times": ["melt and quench of 2 cells with the learned potential PET-MAD, 64 runs (162 atoms): 2,444 to 7,464 s each on 4 vCPUs (AMD EPYC, Intel Xeon).", "r²SCAN relaxation in our DFT code, 128 runs (162 atoms): 111 to 1,557 s each on 16 vCPUs (AMD EPYC, Intel Xeon).", "HSE06 single point in our DFT code, 4 runs (162 atoms): 434 to 1,188 s each on 16 vCPUs (AMD EPYC, Intel Xeon)."]}